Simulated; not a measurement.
{"formula": "Mg2GaVO6", "space_group": "R3", "property": "relaxed structure and formation energy", "method": {"name": "r²SCAN", "program": "dft", "known_error": "On oxides and halides in our tests, it missed measured formation enthalpies by 0.07 eV per atom and volumes by 1% on average. Its competing phases and elements may have used any of our builds. Put on one zero, their energies agreed within 0.13 meV per atom in nine of ten, but about one magnetic run in fifty ended in another state."}, "notes": ["A learned potential took the relaxation's first steps, and DFT finished it. No distortion of lower symmetry was looked for, except any that an order of spins or orbitals brings, so the crystal may be unstable against one.", "The hull is built from a list of measured and predicted phases of these elements, in the same method. Most of those were relaxed by a learned potential and then loosely by DFT, which in a few left the potential's cell as it was.", "In our tests the cohesive energies of 22 transition metals missed by 0.4 eV per atom on average, and a compound carries its elements' errors in proportion.", "A label such as Mg1 counts that element's sites, in the structure's order.", "The formation energy is relative to hcp Mg, α-Ga, bcc V and O₂ molecules.", "Our list of phases has no other structure of this formula, so none was compared.", "In our tests on thirteen oxides of pentavalent V, the gap in r²SCAN was from 13% narrower than the measured one to 30% wider, and more often wider."], "structure": {"cell": {"a": 5.047, "c": 13.56}, "sites": [["Mg", "3a", 0, 0, 0], ["Mg", "3a", 0, 0, 0.4943], ["Ga", "3a", 0, 0, 0.7234], ["V", "3a", 0, 0, 0.21], ["O", "9b", 0.0047, 0.3748, 0.9326], ["O", "9b", 0.0438, 0.682, 0.77]], "relaxed_in": "r²SCAN", "before_relaxation": {"source": "a calculated one from the Alexandria database", "space_group": "R3", "cell": {"a": 5.109, "c": 13.757}, "sites": [["Mg", "3a", 0, 0, 0], ["Mg", "3a", 0, 0, 0.4961], ["Ga", "3a", 0, 0, 0.724], ["V", "3a", 0, 0, 0.2095], ["O", "9b", 0.0027, 0.373, 0.934], ["O", "9b", 0.0442, 0.6817, 0.7712]]}}, "values": {"formation_energy_eV_per_atom": -2.582, "energy_above_hull_meV_per_atom": 101, "cohesive_energy_eV_per_atom": 5.38, "band_gap_eV": 2.49, "gap_is_direct": false, "least_direct_gap_eV": 2.51, "density_g_per_cm3": 4.42, "volume_Å3_per_atom": 9.97, "magnetic_order": "none", "dimensions_of_bonding": 3, "is_polar": true, "nearest_neighbours_Å": {"V–O": 1.75, "Ga–O": 1.84, "Mg–O": 2.0}, "neighbours": {"Mg1": "6 O (3 at 2.05 and 3 at 2.09 Å) [MgO₆ octahedron, angles 79 to 102°]", "Mg2": "6 O (3 at 2.00 and 3 at 2.15 Å) [MgO₆ octahedron, angles 79 to 106°]", "Ga": "6 O (3 at 1.84 and 3 at 2.33 Å) [GaO₃ trigonal pyramid]", "V": "6 O (3 at 1.75 and 3 at 2.08 Å) [VO₆ octahedron, uneven bonds, angles 77 to 103°]", "O1": "1 V at 1.75 Å, 2 Mg at 2.09 and 2.15 Å and 1 Ga at 2.33 Å", "O2": "1 Ga at 1.84 Å, 2 Mg at 2.00 and 2.05 Å and 1 V at 2.08 Å"}, "shortest_distances_of_other_pairs_Å": {"Mg–V": 2.85, "Mg–Ga": 3.01, "Ga–V": 3.58, "Mg–Mg": 3.64}, "lowest_mixture_of_other_formulas": [{"formula": "Mg3V2O8", "space_group": "Cmce", "share_of_atoms": 0.65, "formation_energy_eV_per_atom": -2.839, "structure_is_from": "the Materials Project"}, {"formula": "MgGa2O4", "space_group": "P4_122", "share_of_atoms": 0.35, "formation_energy_eV_per_atom": -2.393, "structure_is_from": "OQMD"}], "energy_above_that_mixture_meV_per_atom": 101}, "notes_on_the_results": {"notes": ["Through its 6 O, Mg1 shares a face with 1 V, edges with 3 Ga, and corners with 6 Mg (Mg–O–Mg 123 to 128°) and 3 V. Through its 6 O, Mg2 shares a face with 1 Ga, edges with 3 V, and corners with 6 Mg (Mg–O–Mg 123 to 128°) and 3 Ga. Through its 6 O, Ga shares a face with 1 Mg, edges with 3 Mg, and corners with 3 Mg and 6 V. Through its 6 O, V shares a face with 1 Mg, edges with 3 Mg, and corners with 3 Mg and 6 Ga.", "No moments survive from a start with parallel spins.", "The band gap is indirect, from a point near k = (0, 0, 0.87) to the zone-boundary point k = (0, 0, 1.5). At their nearest, the two edges' k-points lie 0.29 Å⁻¹ apart. The least direct gap lies at a point near k = (0, 0, 1.35). Here k is in the reciprocal axes of the conventional cell."]}, "run_times": {"relaxation_and_ground_state": ["The learned potential PET-OMat, first guess at the structure, which DFT may not use (10 atoms): 12 s on 4 vCPUs (AMD EPYC).", "r²SCAN single point, 2 runs (10 atoms): 10 s (98 k-points, spin-polarised) and 13 s (432 k-points) on 4 vCPUs (AMD EPYC).", "r²SCAN relaxation (10 atoms, 98 k-points, 8 steps): 14 s on 4 vCPUs (AMD EPYC).", "r²SCAN single point with band energies, 3 runs (10 atoms, 98 k-points): from 7 s (bands at 7 k-points) to 14 s (bands at 92 k-points) on 4 vCPUs (AMD EPYC), summing to 29 s.", "Together these used 5.2 vCPU-minutes."]}}